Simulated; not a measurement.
{"material": "amorphous Ge₄₄Si₂₃Se₃₃", "nominal_atomic_percent": {"Ge": 44.0, "Se": 33.0, "Si": 23.0}, "how_its_cells_were_made": "A learned potential (a NEP) cooled 6 melts of about 100 atoms (starting temperature 1200 K) at 0.7 K/ps, under 0.3 GPa, and another, PET-MAD, annealed them. VASP, in r²SCAN+rVV10 without spin, then relaxed each glass's atoms and volume at 0 K. The melts were cooled under a load, which was chosen to bring six trial glasses near their measured densities. So fast a quench leaves more disorder than a real glass has, and the composition may really crystallise or unmix.", "cell": "Number 6 of 6. One cell's values scatter about the glass's.", "atoms_in_the_cell": {"Ge": 44, "Se": 33, "Si": 23}, "structure": {"method": "A learned potential's quench, last relaxed in r²SCAN+rVV10 by our DFT code.", "cubic_cell_side_angstrom": 13.56, "positions_angstrom": {"Ge": [[4.4, 6.62, 1.46], [5.22, 5.28, 10.19], [3.17, 3.33, 2.02], [8.11, 12.14, 0.02], [3.24, 3.83, 13.17], [1.44, 11.66, 2.17], [0.47, 8.48, 0.88], [9.01, 5.35, 11.42], [2.71, 2.56, 9.69], [11.03, 8.4, 10.29], [1.47, 2.78, 11.81], [10.81, 3.81, 10.53], [12.92, 11.07, 12.25], [8.14, 0.66, 12.08], [2.43, 12.74, 9.57], [2.56, 12.82, 0.21], [4.39, 9.06, 9.06], [4.83, 10.03, 0.17], [1.22, 9.38, 12.29], [7.46, 4.51, 13.17], [3.02, 7.41, 6.0], [10.56, 7.0, 12.29], [9.87, 8.65, 0.4], [8.13, 6.93, 7.68], [10.81, 10.67, 11.11], [2.42, 6.05, 0.07], [5.57, 1.11, 11.84], [13.17, 4.4, 11.22], [6.37, 8.83, 7.5], [2.55, 9.46, 7.48], [4.69, 0.45, 0.58], [1.96, 5.83, 7.74], [5.44, 3.6, 12.06], [5.95, 8.28, 12.45], [10.19, 0.45, 1.66], [12.28, 5.42, 13.24], [0.73, 6.09, 9.86], [13.02, 1.86, 1.5], [2.5, 0.87, 4.7], [12.13, 0.42, 3.4], [4.3, 7.42, 10.86], [13.03, 6.53, 3.72], [11.17, 3.27, 0.39], [0.79, 0.84, 13.14]], "Se": [[1.19, 1.6, 8.13], [7.51, 3.27, 9.05], [11.08, 3.79, 8.16], [10.4, 11.81, 5.62], [8.39, 5.24, 5.97], [8.58, 1.39, 6.34], [9.57, 5.54, 2.58], [8.3, 1.87, 2.54], [4.24, 1.43, 3.07], [12.6, 11.56, 1.14], [0.89, 4.47, 6.02], [11.98, 7.52, 7.04], [0.39, 11.88, 6.04], [7.85, 8.46, 3.79], [4.44, 3.22, 6.68], [4.0, 12.93, 5.86], [6.04, 11.86, 3.26], [11.53, 0.18, 8.62], [7.6, 9.1, 10.93], [7.34, 10.98, 7.31], [10.61, 1.84, 11.96], [4.44, 0.88, 9.55], [4.2, 5.08, 3.27], [1.13, 8.34, 4.55], [13.12, 13.26, 11.45], [0.66, 9.85, 9.04], [11.5, 8.59, 3.61], [12.1, 1.79, 5.41], [8.06, 13.05, 9.97], [0.9, 3.35, 2.77], [4.92, 9.43, 5.61], [4.36, 11.19, 10.44], [9.32, 11.8, 2.05]], "Si": [[8.39, 7.38, 1.81], [5.94, 11.99, 0.96], [3.72, 4.39, 8.51], [12.99, 7.92, 9.09], [10.08, 8.38, 8.06], [0.34, 6.19, 1.32], [2.22, 2.65, 6.32], [2.45, 11.88, 7.15], [10.09, 12.14, 9.37], [11.9, 9.3, 1.53], [1.93, 9.32, 2.58], [8.96, 3.66, 1.34], [4.18, 8.87, 2.13], [6.62, 6.6, 0.46], [3.08, 10.87, 12.4], [8.98, 3.45, 7.33], [7.51, 5.53, 9.57], [8.91, 10.23, 12.46], [5.89, 9.61, 3.56], [9.59, 10.72, 7.53], [2.05, 7.22, 11.54], [0.7, 12.99, 4.05], [10.66, 0.39, 6.5]]}}, "density": {"method": "The volume that VASP's r²SCAN+rVV10 gave after the learned potential's quench.", "known_error": "It was about 4% under the measured density in 32 chalcogenide glasses and films.", "g_per_cm3": 4.29}, "thermal_conductivity": {"method": "Calculated by the harmonic theory of Allen and Feldman, in r²SCAN+rVV10 without spin, by our plane-wave PAW DFT code. That relaxed the cell's atoms again at its volume, to 0.003 eV/Å, and found its force constants by perturbation theory, at 300 eV and Γ. They were interpolated to 4×4×4 wavevectors, with the long-ranged forces of the Born charges. A mode's diffusivity sums its couplings to the others by the heat flux, and we gave that sum's delta function a Gaussian's standard deviation of 0.56 meV, which is four spacings of the lower half of the modes. The modes have Bose–Einstein statistics, and the structure is frozen at every temperature. Anharmonicity, the long free paths of sound waves, any electrons' heat and a film's interfaces are left out.", "known_error": "It usually reads low, and it failed its check on changes. For about 35 chalcogenide glasses and films at room temperature, it gave a median of about 0.75 of the measured value, and 0.6 to 1.15 for eight in ten. Most bulk selenides read about 0.7, as did Ge₂Sb₂Te₅, the best-measured film, while one laboratory's films and two Te-rich glasses mostly read high. It followed the changes among bulk Ge–Ga–Se glasses, but among like tellurides it did worse than assuming none. Other temperatures are unchecked, and many such glasses soften or crystallise below 600 K.", "at_300_k_w_per_m_k": 0.258, "along_x_y_and_z_at_300_k_w_per_m_k": [0.286, 0.275, 0.211], "by_temperature_w_per_m_k": {"100 K": 0.215, "150 K": 0.238, "200 K": 0.249, "250 K": 0.254, "300 K": 0.258, "400 K": 0.261, "500 K": 0.263, "600 K": 0.264}}, "dielectric_response": {"method": "Perturbation theory in r²SCAN+rVV10 by our DFT code, on one shifted k-point, with the ions' part from the harmonic modes at Γ. One soft mode can dominate that part in a cell.", "known_error": "These weren't checked against measurements, and defect levels in a quenched cell's gap can inflate them. In 99 chalcogenide cells the electronic constant was a median 6% above that of a method in VASP, and the static one 9%. In this cell, the program warned that the k-points may be too few for this response.", "electronic_dielectric_constant": 12.7, "static_dielectric_constant": 16.6, "mean_born_charges_e": {"Ge": 0.69, "Se": -1.81, "Si": 1.28}}, "run_times": ["r²SCAN+rVV10 relaxation, perturbation theory with a field and Allen–Feldman sums in our DFT code (100 atoms): 773 s on 16 vCPUs (AMD EPYC)."]}